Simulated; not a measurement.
{"formula": "RuO3", "space_group": "P6_322", "property": "relaxed structure and formation energy", "method": {"name": "r²SCAN", "program": "dft", "known_error": "On oxides and halides in our tests, it missed measured formation enthalpies by 0.07 eV per atom and volumes by 1% on average. Its competing phases and elements may have used any of our builds. Put on one zero, their energies agreed within 0.13 meV per atom in nine of ten, but about one magnetic run in fifty ended in another state."}, "notes": ["A learned potential took the relaxation's first steps, and DFT finished it. No distortion of lower symmetry was looked for, except any that an order of spins or orbitals brings, so the crystal may be unstable against one.", "The hull is built from a list of measured and predicted phases of these elements, in the same method. Most of those were relaxed by a learned potential and then loosely by DFT, which in a few left the potential's cell as it was.", "In our tests the cohesive energies of 22 transition metals missed by 0.4 eV per atom on average, and a compound carries its elements' errors in proportion.", "The states at the Fermi level are averaged over about 0.1 eV.", "The formation energy is relative to hcp Ru and O₂ molecules.", "Our list of phases has no other structure of this formula, so none was compared."], "structure": {"cell": {"a": 4.721, "c": 4.34}, "sites": [["Ru", "2c", "1/3", "2/3", 0.25], ["O", "6g", 0.35, 0, 0]], "relaxed_in": "r²SCAN", "before_relaxation": {"source": "a calculated one from the Alexandria database", "space_group": "P6_322", "cell": {"a": 4.804, "c": 4.391}, "sites": [["Ru", "2c", "1/3", "2/3", 0.25], ["O", "6g", 0.3499, 0, 0]]}}, "values": {"formation_energy_eV_per_atom": -0.826, "energy_above_hull_meV_per_atom": 79, "cohesive_energy_eV_per_atom": 4.53, "band_gap_eV": 0.0, "states_at_fermi_level_per_eV_per_atom": 0.33, "unenhanced_sommerfeld_coefficient_mJ_per_K2_per_mol_of_atoms": 0.78, "density_g_per_cm3": 5.91, "volume_Å3_per_atom": 10.47, "magnetic_order": "none", "dimensions_of_bonding": 3, "is_polar": false, "nearest_neighbours_Å": {"Ru–O": 1.88}, "neighbours": {"Ru": "6 O at 1.88 Å [RuO₆ octahedron]", "O": "2 Ru at 1.88 Å (136° apart)"}, "shortest_distances_of_other_pairs_Å": {"Ru–Ru": 3.48}, "lowest_mixture_of_other_formulas": [{"formula": "Ru2O5", "space_group": "C2/c", "share_of_atoms": 0.875, "formation_energy_eV_per_atom": -1.031, "structure_is_from": "Alexandria"}, {"formula": "O2", "space_group": "C2/m", "share_of_atoms": 0.125, "formation_energy_eV_per_atom": -0.028, "structure_is_from": "the Materials Project"}], "energy_above_that_mixture_meV_per_atom": 79}, "notes_on_the_results": {"notes": ["Through its 6 O, Ru shares corners with 6 Ru (Ru–O–Ru 136°).", "No lower state came from starting with parallel or opposed spins."]}, "run_times": {"relaxation_and_ground_state": ["The learned potential PET-MAD, first guess at the structure, which DFT may not use (8 atoms): 5 s on 4 vCPUs (AMD EPYC).", "r²SCAN single point, 9 runs: from 5 s (8 atoms, 150 k-points, spin-polarised) to 17 s (16 atoms, 196 k-points, spin-polarised, light settings) on 4 vCPUs, summing to 85 s.", "r²SCAN single point (16 atoms, 192 k-points, spin-polarised, light settings): 3 s on one H100 GPU.", "r²SCAN single point, 2 runs (16 atoms, 192 k-points, spin-polarised, light settings): 6 to 9 s each on 16 vCPUs (AMD EPYC).", "r²SCAN relaxation (8 atoms, 576 k-points, 6 steps): 11 s on 4 vCPUs (Intel Xeon 6975P-C).", "r²SCAN single point with band energies (8 atoms, 9×9×9 k-mesh, bands at 210 k-points): 16 s on 4 vCPUs (Intel Xeon 6975P-C).", "Together these used 12 vCPU-minutes and 3 s of an H100."]}}